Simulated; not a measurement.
{"formula": "MgF2", "space_group": "P4_2/mnm", "property": "relaxed structure and ground state", "method": {"name": "PBEsol", "program": "dft", "in_general": "The crystal is relaxed with density functional theory in a plane-wave PAW code, using PBEsol, a GGA functional, with spin. DFT starts from a learned potential's guess (PET-MAD or PET-OMat) where that lies near the starting structure, and from the starting structure too where the guess goes far. A few collinear magnetic orders are tried wherever a moment survives, and the relaxation keeps the starting symmetry unless such an order lowers it. All this is at 0 K, for perfectly ordered crystals, without zero-point energy, spin–orbit coupling, a Hubbard U or long-range dispersion forces."}, "values": {"volume_Å3_per_atom": 10.98, "density_g_per_cm3": 3.14, "formation_energy_eV_per_atom": -3.534, "band_gap_eV": 6.89, "least_direct_gap_eV": 6.89, "magnetic_order": "none"}, "structure": {"cell": {"a": 4.639, "c": 3.063}, "sites": [["Mg", "2a", 0, 0, 0], ["F", "4f", 0.3034, 0.3034, 0]], "relaxed_in": "PBEsol", "starting_structure": "a measured one from the Crystallography Open Database", "before_relaxation": {"space_group": "P4_2/mnm", "cell": {"a": 4.625, "c": 3.052}, "sites": [["Mg", "2a", 0, 0, 0], ["F", "4f", 0.303, 0.303, 0]]}}, "measured": ["Measured at an unlisted temperature: a = 4.625 Å and c = 3.052 Å (Baur, Acta Crystallographica, 1956; COD 9007434). The relaxed volume is 1.0% larger. In the measured cell, the relaxed fractional coordinates put every atom within 0.01 Å of its measured place."], "notes_on_the_results": {"notes": ["Relaxed MgF₂: space group P4_2/mnm, 6 atoms in the primitive cell, 10.98 Å³ per atom, 3.14 g/cm³", "Neighbours: Mg has 6 F (2 at 1.99 and 4 at 2.00 Å) [MgF₆ octahedron, angles 80 to 100°]. F has 3 Mg (1 at 1.99 and 2 at 2.00 Å). The shortest Mg–Mg distance is 3.06 Å.", "Formation energy: −3.534 eV per atom, from hcp Mg (space group P6_3/mmc) and F₂ molecules.", "Magnetism: no moments survive from a start with parallel spins.", "Band gap (PBEsol): 6.89 eV, direct, at Γ."]}, "run_times": {"this_calculation": ["PBEsol single point, 2 runs (6 atoms): 2 s (588 k-points) and 3 s (128 k-points, spin-polarised) on 4 vCPUs (Intel Xeon).", "PBEsol relaxation (6 atoms, 128 k-points, 5 steps): 3 s on 4 vCPUs (Intel Xeon).", "PBEsol single point with band energies, 2 runs (6 atoms, 128 k-points): 1 s (bands at 3 k-points) and 2 s (bands at 108 k-points) on 4 vCPUs (Intel Xeon).", "Together these used 44 vCPU-seconds."]}}